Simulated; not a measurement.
{"film": "Mo3Si", "face": "Mo₃Si(110)", "precursor": "MoCl5", "co_reactants": ["SiH2Cl2"], "about": "A calculated cycle of thermal atomic layer deposition (ALD), in growth on one face of the film itself, so it says nothing of nucleation on another material. Its values are calculated, and use a measurement only where they say so. The precursor and the process may never have been tried, and volatility wasn't calculated. * marks an adsorbed species, (g) a gas and (s) a solid. Formulas show which atoms are joined, and no multiple bonds.", "caveat": "In rev-vdW-DF2's tests of this slab with Cl, CO and an adatom, a finer k-mesh than the energies' moved an energy of adsorption by up to 0.008 eV (0.5%), a wider cell (where the site was the same) by 0.005 eV (0.3%), and more held layers by 0.05 eV (3.1%), where the percentages are of those energies' mean size.", "series": ["Thermal ALD on Mo₃Si(110) with SiH2Cl2, in which the metal's precursor changes", "Thermal ALD on Mo₃Si(110) from MoCl5, in which the co-reactant changes", "Thermal ALD from MoCl5 and SiH2Cl2, in which the film or its face changes"], "conditions": "MoCl5 at 10 Pa for 2 s, then SiH2Cl2 at 100 Pa for 10 s, each followed by 5 s in vacuum.", "method": {"slab": "The slab was cut from the crystal at rev-vdW-DF2's lattice (a = 4.891 Å), and is 6.7 Å thick, with its lowest 44% of atoms held and Si outermost. In rev-vdW-DF2 it had the lowest surface energy of 15 endings of 5 low-index faces that aren't polar, each in its smallest cell, at chemical potentials midway between those of the film's equilibria with its two neighbouring solids.", "dft": "Plane-wave PAW DFT in our DFT code. Each adsorbed fragment and each step was calculated alone on a slab about 11 to 14 Å wide. Learned potentials proposed poses and paths, and rev-vdW-DF2 gave the structures and the adsorbates' harmonic vibrations. r²SCAN+rVV10, optB88-vdW and RPBE are single points on those. optB88-vdW is close kin to rev-vdW-DF2, so their agreement shows little. RPBE has no dispersion, and can leave a molecule unbound on those structures, which acts as a false barrier to its landing, so its kinetics means little for bulky precursors.", "network": "The steps were listed by rule: the loss of each ligand, the scissions of small fragments, chosen transfers of H and of ligands, and the ways to volatile products. A step outside that list may be faster. A metal complex or silane that any of our cycles doses is taken only in the pose in which it lands, even where a step makes it on the face. Some have a form that is lower by 0.2 to about 2 eV, so such a step can be far too slow.", "rates": "Harmonic transition-state theory, on the adsorbates' own modes less a saddle's lowest, with those under 50 cm⁻¹ raised to that, and ideal gases with their full entropy. There's no tunnelling, and equivalent paths count once. Diffusion and a molecule's landing in its adsorbed state are assumed to have no barrier. An atom joins or leaves a solid, with no barrier, as a bare adatom. On a flat face a lone one usually lies well above the solid, so the last ligand may leave more easily at a real step or island. A metal atom can also do so with one of the face's O, as at a kink, and in a further run with one halogen. Either can give etching, which may or may not be real. Where DFT's layers of a compound film's own elements, or of Al or Zn, gather into islands, atoms also pass straight between those and the solids, which can speed etching as well as growth, though a step's values are a lone adatom's. Other atoms first have to leave theirs.", "simulation": "Our own mean-field rate equations, with 15 sites a nm² and nothing fitted to measurements, ran from the clean face for up to 100 cycles. Residues can go on building up for thousands, so even a growth that isn't marked as still changing may later fall, or stop. By-products never return, one with a metal, Si or B but no C or H leaves no faster than its vapour pressure in that functional allows (where it isn't also a reactant, and the calculated solids and 100 Pa of O2 can make it up; RPBE's is often many powers of ten above the others', and can give false etching), and the face keeps its structure. In a cycle, residues stay on top and block the face, and a solid that their chemical potentials favour is only noted. The precursor was also run by itself, on the steps that all its cycles on this face share, and once more with its metal's carbides, nitrides, oxides and phosphides free to grow and one atomic layer of the film within reach. Any carbon of its own can also become graphite, with no barrier, in a third such run, and in no other. In those three its own O, and its N except on a nitride, are crowded as its other fragments are. No other solid has a surface of its own, so the model can miss the growth of an oxide that ends a real window. The cycles ended sooner only where they repeated exactly, or were very slow to integrate. Any others are marked as still changing if their deposit varied by over 5% plus 0.005 atoms a nm² in the last 30, unless they swing. A swing's mean can depend on the time steps. The metal and each calculated compound of the film's two elements can grow, with no barrier to nucleation or to mixing, though a bare metal atom reaches a compound only through its pure solid, and one atomic layer of the earlier film can react in each cycle, or in the whole of a reactant's run by itself. Many windows rest on that depth. Si or B that nothing takes up stays adsorbed, so its dose limits itself by assumption. Bare foreign adatoms that are under 1e-20 a site name no solid, unless the face also holds islands of them, or bare carbon chains.", "crowding": "A fragment's binding weakens as in DFT's layers of it, or of one with the same two or more atoms other than H, and steeply beyond the densest, which a small cell can make too sharp for a large ligand. Any other, and NH3, is raised by the layer's spreading pressure times its van der Waals footprint, and if it's volatile by at most its binding. Any attraction in DFT's layers is left out, unless single atoms gather into islands. A gas with a calculated vapour pressure counts as volatile above 1e-4 Pa, a sharp switch that can itself start or stop the growth. Only this cycle's own layers lend their curves, so another cycle on this face may crowd the same fragment differently. A molecule that may lie on top of the layer takes almost no room, so one that evaporates slowly can pile up past a layer. A metal complex's saddle is raised as its reactants are, and any other by the mean of its two sides. There are no hydrogen bonds between unlike species, so NH3 and H2O are hindered too much. In 5678 of our rev-vdW-DF2 calculations of a fragment or a saddle in a layer of another, made after this rule was chosen, the mean rise was 0.52 eV, and 0.80 eV by this rule, whose mean error was 0.50 eV (77% of the rises' mean size). 40% of those layers were of O, CO, Cl or F, and 75% on pure metals. A full layer can jam, since a step's products need their whole size in it, which can give a false lack of growth. Growth can be very sensitive to those sizes: making one residue 7% smaller cut one cycle's a hundredfold, and giving fragments that differ only in H their own sizes, in place of one, moved some onsets by over 200 K, in several functionals alike. The model also assumes that H crowds only H, that bare metal atoms crowd only each other, that a co-reactant's own O, N, halogen, Si, B, Al or Zn species crowd only each other (but for O beside a halide or oxide precursor), and that all the rest crowd each other. In DFT's layers those groups do crowd each other. The assumption stands in for a real layer's defects and for reactions on top of it, so the groups' amounts can add up to more than a real face holds. One further run has a single group."}, "checks_against_measurements": ["This model missed our pass mark against published processes (70% of each outcome right, and temperatures within 50 K, better than guessing their median and 75% in order). So did an earlier version, whose cases guided its changes. It ran at its own doses, on flat faces, and is fitted to no case, but wasn't built blind to any. Growth counted, self-limited or not, at any temperature that the paper tried, unless one foreign solid stayed favoured. The figures are rev-vdW-DF2's. Its new cases are too few for a pass. Of 6 processes that grew the metal, it grew it in 3, but all of those are just old cases with one more dose. In 6 that grew an oxide or a nitride, it grew no metal, but nothing else either. For 7 precursors, its temperatures of decomposition were a mean 219 K from the published ones (42% of the absolute temperature; +162 K with its sign), or 120 K (23%; +40 K) if their carbon can become graphite, against 85 K for guessing their median. Many of the published ones are only upper bounds, and one is disputed. On the old cases, which are no test of the changes, it grew the metal in 19 of the 24 that did (RPBE in 4, and rev-vdW-DF2 in 2 if every adsorbate crowds every other), and wrongly in 3 of the 11 that didn't. It was off by 78 K (16%; +58 K) in 18 lowest reported temperatures of growth, against 47 K for guessing, and by 267 K (50%; +255 K) in 8 of decomposition, or 126 K (24%; +37 K) with graphite, against 86 K. Temperatures outside 50 to 650 °C count as those ends, and without graphite 9 of the 15 precursors didn't decompose below 650 °C. Most of the processes that grew the metal burn the ligands of Ru, Rh or Ir, and none confirms the model's growth from a chloride, or of a silicide or an aluminide.", "Against the tabulated enthalpies of 26 whole reactions of 12 precursors (halides, carbonyls and RuO₄), for each molecule of precursor, the mean absolute error was 1.57 eV (47% of the mean size) in rev-vdW-DF2, 1.59 (47%) in r²SCAN+rVV10, 1.94 (57%) in optB88-vdW and 1.76 (52%) in RPBE. Every one was too far uphill in every method, so the methods' spread doesn't show this error. VASP repeated three of them in all but RPBE, and was a further 0.05 to 0.36 eV uphill (2% to 13% of the error). In rev-vdW-DF2, 93 differences between them of over 0.3 eV (5.1 on average) were 15% off, and 95% had the right sign. So rev-vdW-DF2 missed our pass mark (0.5 eV and 15%). For 3 that burn two precursors' ligands, the mean absolute error was 5.53 eV (8.9% of the mean size) in rev-vdW-DF2, 4.46 (7.1%) in r²SCAN+rVV10, 5.67 (9.1%) in optB88-vdW and 4.88 (7.8%) in RPBE. So rev-vdW-DF2 missed our pass mark (the same).", "Against 15 barriers of small molecules on Ru, Rh, Ir and NiAl, derived from measurements (three are those of functionals that match molecular beams, one of them RPBE), the mean absolute error was 0.41 eV (46% of the mean size) in rev-vdW-DF2, 0.50 (55%) in r²SCAN+rVV10, 0.35 (39%) in optB88-vdW and 0.16 (18%) in RPBE. On average rev-vdW-DF2 put the 7 from the gas 0.56 eV (77%) too low, the 5 splittings on the surface 0.29 eV (31%) too low and the 3 recombinations 0.28 eV (22%) too high. In rev-vdW-DF2, 29 differences between them of over 0.2 eV (0.87 on average) were 58% off, and 86% had the right sign. So rev-vdW-DF2 missed our pass mark (0.2 eV and 25%, with differences under 50% off and 85% right in sign). RPBE met it. Trends between faces are barely tested. No measured case had a halogen, a precursor or a large ligand, or was on Mo or a silicide.", "Against 9 binding energies of H, O and small molecules on Ru, Rh and Ir, derived from measurements, the mean absolute error was 0.33 eV (29% of the mean size) in rev-vdW-DF2, 0.49 (43%) in r²SCAN+rVV10, 0.33 (29%) in optB88-vdW and 0.29 (25%) in RPBE. In rev-vdW-DF2, all of them were too strong. RPBE's error is mostly that of NH₃ and two alkanes, which it binds too weakly or not at all. In rev-vdW-DF2, 7 differences between them of over 0.2 eV (0.61 on average) were 25% off, and 100% had the right sign. So rev-vdW-DF2 missed our pass mark (0.2 eV and 25%, with differences under 50% off and 85% right in sign). Trends between faces are barely tested. No measured case had a halogen, a precursor or a large ligand, or was on Mo or a compound."], "this_network": {"fragments": 26, "steps": {"with a saddle": 30, "with no saddle on their lowest proposed path": 1, "with an estimated top": 1, "dropped, since a fragment of theirs falls apart by itself": 1, "left out for want of a value": 1}, "layers": 7, "left_out": ["MoCl5* + H* → MoCl4* + HCl*"]}, "how_steps_are_given": "Each functional's list is the reaction energy and the barrier (electronic, in eV), and log10 of the rate constant per second at 200, 300 and 400 °C. All are for the bare face, and count from reactants that lie apart, so crowding changes them. A rate is the constant times each reactant's coverage, and a landing's is for one site at its dose's pressure. The bonds and the prefactor are rev-vdW-DF2's, and the prefactor goes with the electronic barrier at 300 °C. The lists of fastest steps rank only scissions, chosen transfers and desorption, and not additions or most other reverse steps, which may be faster.", "cycle": {"simulation": "rev-vdW-DF2's at 300 °C", "outcome": "self-limited growth, off the film's composition; a dose converts or removes nearly all of the main solid within reach, so the amounts may depend on that assumed depth", "its last cycle's balance for each Mo atom, to two figures, without traces but with side reactions, which an endless supply of gas can make huge": "49 MoCl5(g) + 1100 SiH2Cl2(g) → MoSi2(s) + 48 MoCl4(g) + 15 SiCl4(g) + 3.2 SiHCl3(g) + 1100 SiCl2(g) + 5.6 Cl2(g) + 1100 H2(g) + 12 HCl(g)", "doubt": "For its gases to leave at 300 °C, the model's crowding has to weaken their binding: Cl2's by at least 1.9 eV. On a real face they may stay, or react in another way.", "route": "One closed route along that cycle's net flows, for one unit of MoSi2. Others run beside it, so its net reaction needn't be the balance.", "net": {"reaction": "MoCl5(g) + 13/2 SiH2Cl2(g) → MoSi2(s) + 9/2 SiCl4(g) + 13/2 H2(g)", "electronic energy, and free energy at 200, 300 and 400 °C with each gas at 1 bar, in eV": {"rev-vdW-DF2": [-5.01, -6.18, -6.37, -6.57], "r²SCAN+rVV10": [-5.21, -6.38, -6.57, -6.77], "optB88-vdW": [-4.32, -5.49, -5.68, -5.88], "RPBE": [-4.03, -5.2, -5.39, -5.59]}, "agreement": "The functionals agree on the sign at 300 °C, where they differ by up to 1.18 eV, or 20% of its mean size.", "by_other_methods": {"about": "Enthalpy at 298 K, partly from measurement. The gases and the solid's free atoms are in each method, in Gaussians, with rev-vdW-DF2's vibrations. The atoms condense by their elements' measured enthalpies of sublimation (CRC Handbook, 2000), and a compound forms from its elements in rev-vdW-DF2. It has no spin–orbit coupling, whose lowering of a heavy atom would put deposition further downhill. No rate or simulation uses it. Against the tabulated enthalpies of 12 reductions of gaseous halides and oxides by H₂, the mean absolute error was 0.46 eV (20% of the mean size) in ωB97M-V, 0.55 (23%) in ωB97M(2) and 0.35 (15%) in CCSD(T). So ωB97M-V missed our pass mark (0.5 eV and 15%). On the 26 reactions by which the slabs' methods were checked, the mean absolute error was 0.72 eV (21% of the mean size) in ωB97M-V, 0.85 (25%) in ωB97M(2) and 0.32 (9.4%) in CCSD(T). On the 3 that burn ligands, the mean absolute error was 1.68 eV (2.7% of the mean size) in ωB97M-V, 1.68 (2.7%) in ωB97M(2) and 0.32 (2.1%) in CCSD(T) (on the 1 that gave a value). No scored case had Rh or Ir.", "enthalpy_at_25_°C_eV": {"CCSD(T)": -6.91, "ωB97M-V": -6.87, "ωB97M(2)": -6.39}}}, "doses": [{"dose": "MoCl5", "sum": "MoCl5(g) + 5/4 Si* → Mo(s) + 5/4 SiCl4(g)", "steps": [{"step": "MoCl5(g) → MoCl5*", "rev-vdW-DF2": [-3.71, 0.0, 3.7, 3.6, 3.6], "r²SCAN+rVV10": [-3.9, 0.0, 3.7, 3.6, 3.6], "optB88-vdW": [-3.64, 0.0, 3.7, 3.6, 3.6], "RPBE": [-2.01, 0.0, 3.7, 3.6, 3.6]}, {"step": "MoCl5* → MoCl4* + Cl*", "rev-vdW-DF2": [-0.43, 0.19, 10.9, 11.2, 11.5], "r²SCAN+rVV10": [-0.22, 0.35, 9.1, 9.7, 10.2], "optB88-vdW": [-0.45, 0.14, 11.3, 11.6, 11.8], "RPBE": [-0.31, 0.27, 10.0, 10.5, 10.8], "bonds_at_the_saddle": "Mo–Cl 3.37 Å", "log10_prefactor": 12.8}, {"step": "MoCl4* → MoCl3* + Cl*, with no saddle by assumption", "note": "Many starts of MoCl4* fell apart as they relaxed on the learned potential PET-MAD, so the simulation lets it split and rejoin with no saddle, beside any path that has one. DFT didn't test that.", "reaction_energy_eV": {"rev-vdW-DF2": -0.46, "r²SCAN+rVV10": -0.47, "optB88-vdW": -0.4, "RPBE": -0.43}}, {"step": "MoCl3* → MoCl2* + Cl*", "note": "Its lowest proposed path had no saddle. Any further barrier is the height of a pose on that path over the lowest one.", "rev-vdW-DF2": [0.0, 0.2, 11.2, 11.7, 12.0], "r²SCAN+rVV10": [-0.02, 0.22, 11.0, 11.5, 11.9], "optB88-vdW": [0.01, 0.2, 11.2, 11.7, 12.0], "RPBE": [-0.05, 0.2, 11.2, 11.6, 12.0], "log10_prefactor": 13.4}, {"step": "MoCl2* → MoCl* + Cl*", "rev-vdW-DF2": [0.21, 0.35, 9.5, 10.2, 10.6], "r²SCAN+rVV10": [0.24, 0.43, 8.7, 9.4, 10.0], "optB88-vdW": [0.21, 0.33, 9.7, 10.3, 10.8], "RPBE": [-0.05, 0.15, 11.7, 11.9, 12.1], "bonds_at_the_saddle": "Mo–Cl 4.00 Å", "log10_prefactor": 13.2}, {"step": "MoCl* → Mo* + Cl*", "rev-vdW-DF2": [0.91, 0.98, 1.8, 3.6, 4.9], "r²SCAN+rVV10": [1.0, 1.1, 0.5, 2.6, 4.0], "optB88-vdW": [0.93, 0.98, 1.8, 3.6, 4.9], "RPBE": [1.07, 1.15, 0.0, 2.1, 3.6], "bonds_at_the_saddle": "Mo–Cl 4.04 Å", "log10_prefactor": 12.3}, {"step": "Cl* + Si* → SiCl*", "times": "5/4", "rev-vdW-DF2": [0.14, 0.37, 8.5, 9.2, 9.6], "r²SCAN+rVV10": [0.07, 0.43, 7.8, 8.7, 9.2], "optB88-vdW": [0.07, 0.35, 8.7, 9.4, 9.8], "RPBE": [-0.12, 0.26, 9.6, 10.1, 10.5], "bonds_at_the_saddle": "Si–Cl 2.30 Å", "log10_prefactor": 12.5}, {"step": "SiCl* + Cl* → SiCl2*", "times": "5/4", "rev-vdW-DF2": [-0.01, 0.41, 8.0, 8.8, 9.3], "r²SCAN+rVV10": [0.02, 0.48, 7.3, 8.2, 8.8], "optB88-vdW": [-0.05, 0.39, 8.2, 9.0, 9.5], "RPBE": [0.03, 0.33, 8.8, 9.5, 9.9], "bonds_at_the_saddle": "Cl–Si 2.25 Å", "log10_prefactor": 12.4}, {"step": "SiCl2* + Cl* → SiCl3*", "times": "5/4", "rev-vdW-DF2": [-0.09, 0.25, 10.3, 10.8, 11.1], "r²SCAN+rVV10": [-0.09, 0.33, 9.4, 10.0, 10.5], "optB88-vdW": [-0.14, 0.22, 10.6, 11.0, 11.3], "RPBE": [-0.15, 0.29, 9.8, 10.4, 10.8], "bonds_at_the_saddle": "Si–Cl 3.01 Å", "log10_prefactor": 12.9}, {"step": "SiCl3* + Cl* → SiCl4*", "times": "5/4", "note": "Its top is the highest of several saddles.", "rev-vdW-DF2": [1.21, 1.47, -3.3, -0.5, 1.4], "r²SCAN+rVV10": [1.04, 1.39, -2.5, 0.1, 2.0], "optB88-vdW": [1.14, 1.47, -3.3, -0.5, 1.4], "RPBE": [0.78, 1.41, -2.6, 0.0, 1.9], "bonds_at_the_saddle": "Si–Cl 2.14 Å", "log10_prefactor": 12.4}, {"step": "SiCl4* → SiCl4(g)", "times": "5/4", "rev-vdW-DF2": [0.43, 0.43, 11.7, 12.3, 12.7], "r²SCAN+rVV10": [0.47, 0.47, 11.3, 11.9, 12.4], "optB88-vdW": [0.54, 0.54, 10.6, 11.3, 11.9], "RPBE": [-0.3, 0.0, 13.0, 13.1, 13.1], "log10_prefactor": 16.1}, {"step": "Mo* → Mo(s)", "reaction_energy_eV": {"rev-vdW-DF2": -1.19, "r²SCAN+rVV10": -1.27, "optB88-vdW": -1.19, "RPBE": -1.09}}]}, {"dose": "SiH2Cl2", "sum": "Mo(s) + 13/2 SiH2Cl2(g) → MoSi2(s) + 13/4 SiCl4(g) + 13/2 H2(g) + 5/4 Si*", "steps": [{"step": "SiH2Cl2(g) → SiH2Cl2*", "times": "13/2", "rev-vdW-DF2": [-1.57, 0.0, 4.9, 4.9, 4.8], "r²SCAN+rVV10": [-1.67, 0.0, 4.9, 4.9, 4.8], "optB88-vdW": [-1.44, 0.0, 4.9, 4.9, 4.8], "RPBE": [-0.77, 0.0, 4.9, 4.9, 4.8]}, {"step": "SiH2Cl2* → SiHCl2* + H*", "times": "13/2", "rev-vdW-DF2": [0.22, 0.22, 10.9, 11.4, 11.7], "r²SCAN+rVV10": [0.29, 0.29, 10.2, 10.7, 11.2], "optB88-vdW": [0.22, 0.22, 10.9, 11.3, 11.7], "RPBE": [0.24, 0.24, 10.7, 11.2, 11.6], "bonds_at_the_saddle": "Si–H 2.28 Å", "log10_prefactor": 13.3}, {"step": "SiHCl2* → SiHCl* + Cl*", "times": "13/4", "rev-vdW-DF2": [-0.02, 0.18, 10.6, 10.9, 11.2], "r²SCAN+rVV10": [-0.05, 0.18, 10.6, 10.9, 11.2], "optB88-vdW": [0.02, 0.21, 10.3, 10.7, 10.9], "RPBE": [0.07, 0.21, 10.3, 10.6, 10.9], "bonds_at_the_saddle": "Si–Cl 2.57 Å", "log10_prefactor": 12.5}, {"step": "SiHCl2* → SiCl2* + H*", "times": "13/4", "rev-vdW-DF2": [0.18, 0.4, 9.1, 9.8, 10.3], "r²SCAN+rVV10": [0.17, 0.36, 9.6, 10.2, 10.7], "optB88-vdW": [0.24, 0.45, 8.6, 9.4, 9.9], "RPBE": [0.36, 0.54, 7.7, 8.7, 9.3], "bonds_at_the_saddle": "Si–H 1.99 Å", "log10_prefactor": 13.4}, {"step": "SiHCl* → SiCl* + H*", "times": "13/4", "rev-vdW-DF2": [0.21, 0.21, 10.8, 11.3, 11.6], "r²SCAN+rVV10": [0.2, 0.2, 11.0, 11.4, 11.7], "optB88-vdW": [0.26, 0.26, 10.3, 10.8, 11.2], "RPBE": [0.26, 0.26, 10.3, 10.8, 11.2], "bonds_at_the_saddle": "Si–H 2.40 Å", "log10_prefactor": 13.1}, {"step": "SiCl* → Cl* + Si*", "times": "13/4", "rev-vdW-DF2": [-0.14, 0.24, 10.0, 10.4, 10.7], "r²SCAN+rVV10": [-0.07, 0.36, 8.7, 9.3, 9.8], "optB88-vdW": [-0.07, 0.27, 9.6, 10.1, 10.5], "RPBE": [0.12, 0.39, 8.4, 9.1, 9.6], "bonds_at_the_saddle": "Si–Cl 2.30 Å", "log10_prefactor": 12.5}, {"step": "SiCl2* + Cl* → SiCl3*", "times": "13/4", "values": "as above"}, {"step": "SiCl3* + Cl* → SiCl4*", "times": "13/4", "values": "as above"}, {"step": "SiCl4* → SiCl4(g)", "times": "13/4", "values": "as above"}, {"step": "3 Mo(s) + Si* → Mo3Si(s)", "times": "1/3", "reaction_energy_eV": {"rev-vdW-DF2": -0.87, "r²SCAN+rVV10": -1.03, "optB88-vdW": -0.8, "RPBE": -0.95}}, {"step": "5/4 Mo3Si(s) + Si* → 3/4 Mo5Si3(s)", "times": "4/15", "reaction_energy_eV": {"rev-vdW-DF2": -0.36, "r²SCAN+rVV10": -0.43, "optB88-vdW": -0.37, "RPBE": -0.46}}, {"step": "1/7 Mo5Si3(s) + Si* → 5/7 MoSi2(s)", "times": "7/5", "reaction_energy_eV": {"rev-vdW-DF2": -0.2, "r²SCAN+rVV10": -0.25, "optB88-vdW": -0.17, "RPBE": -0.26}}, {"step": "2 H* → H2*", "times": "13/2", "rev-vdW-DF2": [-0.2, 0.04, 13.0, 13.1, 13.1], "r²SCAN+rVV10": [-0.16, 0.1, 13.0, 13.1, 13.1], "optB88-vdW": [-0.27, 0.0, 13.0, 13.1, 13.1], "RPBE": [-0.3, 0.0, 13.0, 13.1, 13.1], "bonds_at_the_saddle": "H–H 1.39 Å", "log10_prefactor": 13.4}, {"step": "H2* → H2(g)", "times": "13/2", "rev-vdW-DF2": [0.38, 0.38, 11.6, 12.2, 12.5], "r²SCAN+rVV10": [0.45, 0.45, 10.9, 11.5, 12.0], "optB88-vdW": [0.32, 0.32, 12.2, 12.6, 12.9], "RPBE": [0.16, 0.16, 13.0, 13.1, 13.1], "log10_prefactor": 15.5}]}]}, "competing_reactions": {"fastest_steps_of_each_reactant_and_ligand": {"MoCl5*": [{"step": "MoCl5* → MoCl4* + Cl*", "values": "as above"}, {"step": "MoCl5* + Si* → MoCl4* + SiCl*", "rev-vdW-DF2": [-0.29, 0.68, 5.8, 7.0, 7.9], "r²SCAN+rVV10": [-0.14, 0.79, 4.5, 6.0, 7.0], "optB88-vdW": [-0.38, 0.66, 6.0, 7.2, 8.1], "RPBE": [-0.43, 0.66, 5.9, 7.2, 8.0], "bonds_at_the_saddle": "Mo–Cl 3.26 Å, Cl–Si 2.29 Å", "log10_prefactor": 13.0}, {"step": "MoCl5* + SiH3* → MoCl4* + SiH3Cl*", "rev-vdW-DF2": [-0.51, 0.88, 2.7, 4.5, 5.7], "r²SCAN+rVV10": [-0.3, 1.22, -0.9, 1.5, 3.1], "optB88-vdW": [-0.58, 0.82, 3.3, 5.0, 6.1], "RPBE": [-0.54, 1.21, -0.7, 1.6, 3.2], "bonds_at_the_saddle": "Mo–Cl 3.16 Å, Cl–Si 2.60 Å", "log10_prefactor": 12.2}, {"step": "MoCl5* → MoCl5(g)", "rev-vdW-DF2": [3.71, 3.71, -20.2, -13.5, -8.8], "r²SCAN+rVV10": [3.9, 3.9, -22.2, -15.1, -10.2], "optB88-vdW": [3.64, 3.64, -19.4, -12.8, -8.3], "RPBE": [2.01, 2.01, -2.1, 1.5, 3.9], "log10_prefactor": 19.2}], "SiH2Cl2*": [{"step": "SiH2Cl2* → SiHCl2* + H*", "values": "as above"}, {"step": "SiH2Cl2* → SiH2Cl* + Cl*", "rev-vdW-DF2": [0.11, 0.31, 9.3, 9.9, 10.3], "r²SCAN+rVV10": [0.23, 0.32, 9.3, 9.8, 10.3], "optB88-vdW": [0.04, 0.33, 9.1, 9.7, 10.1], "RPBE": [0.17, 0.35, 9.0, 9.6, 10.0], "bonds_at_the_saddle": "Si–Cl 2.72 Å", "log10_prefactor": 12.6}, {"step": "SiH2Cl2* → SiH2Cl2(g)", "rev-vdW-DF2": [1.57, 1.57, 0.8, 3.6, 5.5], "r²SCAN+rVV10": [1.67, 1.67, -0.3, 2.7, 4.8], "optB88-vdW": [1.44, 1.44, 2.1, 4.7, 6.5], "RPBE": [0.77, 0.77, 9.3, 10.6, 11.5], "log10_prefactor": 17.3}]}, "the_precursor_alone": {"about": "One dose and purge of the precursor on the clean face at 400 °C, in rev-vdW-DF2's simulation.", "gases_given_off_less_taken_up_per_nm2": {"MoCl4(g)": 380, "MoCl5(g)": -370, "Cl2(g)": 160, "SiCl4(g)": 3.8, "Cl(g)": 0.0071}, "left_on_each_nm2": {"Cl*": 5.5, "MoCl3*": 0.61, "MoCl2*": 0.17}, "doubt": "For its gases to leave at 400 °C, the model's crowding has to weaken their binding: Cl2's by at least 1.6 eV. On a real face they may stay, or react in another way.", "one_of_its_routes": "MoCl5(g) → MoCl4(g) + 1/2 Cl2(g)", "steps": [{"step": "MoCl5(g) → MoCl5*", "values": "as above"}, {"step": "MoCl5* → MoCl4* + Cl*", "values": "as above"}, {"step": "MoCl4* → MoCl4(g)", "rev-vdW-DF2": [3.28, 3.28, -15.5, -9.6, -5.4], "r²SCAN+rVV10": [2.98, 2.98, -12.2, -6.9, -3.2], "optB88-vdW": [3.21, 3.21, -14.7, -9.0, -4.9], "RPBE": [1.45, 1.45, 4.1, 6.5, 8.3], "log10_prefactor": 19.3}, {"step": "2 Cl* → Cl2(g)", "times": "1/2", "note": "No minimum was found for Cl2*, whose pieces stand for it.", "rev-vdW-DF2": [3.86, 3.86, -25.1, -18.1, -13.2], "r²SCAN+rVV10": [4.08, 4.08, -27.5, -20.1, -14.9], "optB88-vdW": [3.89, 3.89, -25.5, -18.4, -13.5], "RPBE": [3.16, 3.16, -17.6, -11.9, -7.9], "log10_prefactor": 15.8}]}, "by_thermodynamics": {"about": "Each reactant's most favourable overall reaction by itself or with the film, whatever its rate, among the calculated solids and this network's gases, by rev-vdW-DF2's free energy at 300 °C.", "MoCl5": {"reaction": "3/10 Mo3Si(s) + MoCl5(g) → 19/10 MoCl2(s) + 3/10 SiCl4(g)", "electronic energy, and free energy at 200, 300 and 400 °C with each gas at 1 bar, in eV": {"rev-vdW-DF2": [-2.72, -1.8, -1.62, -1.44], "r²SCAN+rVV10": [-2.94, -2.02, -1.84, -1.66], "optB88-vdW": [-2.92, -2.0, -1.82, -1.64], "RPBE": [-1.66, -0.74, -0.56, -0.38]}, "agreement": "The functionals agree on the sign at 300 °C, where they differ by up to 1.28 eV, or 88% of its mean size."}, "SiH2Cl2": {"reaction": "5/8 Mo3Si(s) + SiH2Cl2(g) → 3/8 Mo5Si3(s) + 1/2 SiCl4(g) + H2(g)", "electronic energy, and free energy at 200, 300 and 400 °C with each gas at 1 bar, in eV": {"rev-vdW-DF2": [-0.46, -0.65, -0.68, -0.71], "r²SCAN+rVV10": [-0.47, -0.66, -0.69, -0.73], "optB88-vdW": [-0.36, -0.55, -0.58, -0.62], "RPBE": [-0.33, -0.52, -0.55, -0.58]}, "agreement": "The functionals agree on the sign at 300 °C, where they differ by up to 0.14 eV, or 22% of its mean size."}}, "decomposition_in_the_gas": {"method": "Single points in Gaussian bases in our DFT code, on PBE0-D3(BJ) structures, for the single steps that a search with the learned potential OrbMol-v2 found likeliest. Saddles have transition-state theory's rates, and bonds that break without one a ceiling, from rejoining at every collision. The rates are for 10 Pa of the vapour in 100 Pa of N2, and are forward ones alone, so less is lost where the products rejoin. Surfaces, chains and routes of several steps aren't counted, and can be far faster. Against 5 measured rates of silanes' and aluminium alkyls' eliminations at high pressure, the rates were off by a mean factor of 18.1 in ωB97M-V, 19.8 in PBE0-D3(BJ) and 86.0 in r²SCAN-D4. As free-energy barriers, in ωB97M-V, 8 differences between them of over 0.2 eV (0.68 on average) were 29% off, and 100% had the right sign. So ωB97M-V missed our pass mark (tenfold, with differences under 50% off and 85% right in sign). No transition metal's rate was checked, nor the slowing at low pressure. These rates aren't in the simulation.", "MoCl5": {"fastest_at_400_°C": "MoCl5 → MoCl4 + Cl", "log10 of a ceiling on the calculated channels' forward rate per second at 200, 300 and 400 °C": {"ωB97M-V": [-2.2, 0.4, 2.0], "PBE0-D3(BJ)": [-3.7, -0.8, 1.1], "r²SCAN-D4": [-5.9, -2.4, -0.1], "ωB97M(2)": [-4.0, -1.0, 0.9], "CCSD(T)": [-3.0, -0.3, 1.5]}}, "SiH2Cl2": {"fastest_at_400_°C": "SiH2Cl2 → SiHCl + HCl", "log10 of the calculated channels' forward rate per second at 200, 300 and 400 °C": {"ωB97M-V": [-18.9, -13.3, -9.4], "PBE0-D3(BJ)": [-17.4, -12.1, -8.4], "r²SCAN-D4": [-18.2, -12.7, -8.9], "ωB97M(2)": [-19.7, -14.0, -10.0], "CCSD(T)": [-19.3, -13.6, -9.7]}}}}, "simulated_growth": {"about": "Simulated every 25 °C. Growth is the metal's atoms a nm² in the last cycle, and counts from 0.15. It's unlimited, as in chemical vapour deposition, if it's over 30 or if a dose of the precursor by itself still deposits over a quarter as much after 200 to 1,900 s of it, on the shared steps, which lack any traps or routes that this cycle's add. That deposit may then still be changing, by tenfold or more. What one reactant deposits otherwise is named at about that share, and etching is a net loss of the metal. Such rates assume an endless supply of gas. Self-limited growth needn't be saturated, since the cycle may clear the residues that stop a reactant by itself. A window is where growth is self-limited, the metal's share of the deposit is within 9 at.% of the film's, the precursor doesn't go on depositing with its residues, and no foreign solid is named. One is named only if it's favoured at the end of every dose (in unlimited growth, of the precursor's), among the elements and the incomplete set of compounds, nearly all binary, that were calculated. The face also has to hold over one atom a nm² of each of its foreign elements, even if only in whole ligands, so a solid may be favoured within a window too. Of several, the one that gains most for each of its atoms is named, though another may be more stable. Where the cycles swing, and no solid passes that test in all of them, one that passes it in over half of them is named. All four functionals put every checked deposition from a halide, a carbonyl or RuO4 too far uphill, by about half of its enthalpy's mean size, so a lack of growth, or etching, may be false even where they agree.", "doubt": "MoCl4 leaves as fast as its vapour pressure in the model allows at 75 °C in optB88-vdW. That rate is an upper bound, and the pressure can be several powers of ten off, so any etching, onset or end of growth there is unsure. In rev-vdW-DF2 at 50 to 400 °C a dose converts or removes nearly all of the main solid in the one layer within reach, so with a deeper reach it might go on.", "rev-vdW-DF2": {"outcomes": {"50 to 200 °C": "no growth of Mo3Si; a dose converts or removes nearly all of the main solid within reach, so the amounts may depend on that assumed depth", "225 to 375 °C": "self-limited growth, off the film's composition; a dose converts or removes nearly all of the main solid within reach, so the amounts may depend on that assumed depth", "400 to 650 °C": "etching; a dose converts or removes nearly all of the main solid within reach, so the amounts may depend on that assumed depth"}, "°C": [100, 150, 200, 250, 300, 350, 400], "Mo in a cycle": [0, 0, 0.052, 0.6, 2.2, 3.7, -3.2], "Si in a cycle": [0, 0, 0.1, 1.2, 4.4, 7.5, -1.1], "Mo from the precursor alone": [0, 0, 0, -0.027, -1.3, "etches all within reach", "etches all within reach"], "where_the_layer_swings_from_cycle_to_cycle_so_that_the_last_ones'_mean_is_given": "400 °C", "at_200_°C_where_the_cycles_give_no_growth": {"left_on_each_nm2": {"Si*": 14, "Cl*": 5.0}, "most_limiting_step": "MoCl* → Mo* + Cl*, in the dose and purge of MoCl5. Its barrier on the bare face is 0.98 eV. Made ten times faster both ways, it raises the growth a few cycles later from 0.052 to 0.42, the most of 22 tried that pile up no residue. Over the last 20 of 200 more cycles the mean growth is 0.42 with that haste, and 0.052 without. It makes a bare adatom, which real growth may not need."}}, "r²SCAN+rVV10": {"outcomes": {"50 to 275 °C": "no growth of Mo3Si; a dose converts or removes nearly all of the main solid within reach, so the amounts may depend on that assumed depth", "300 to 425 °C": "self-limited growth, off the film's composition; a dose converts or removes nearly all of the main solid within reach, so the amounts may depend on that assumed depth", "450 to 650 °C": "etching; a dose converts or removes nearly all of the main solid within reach, so the amounts may depend on that assumed depth"}, "°C": [100, 150, 200, 250, 300, 350, 400], "Mo in a cycle": [0, 0, 0, 0.017, 0.27, 1.2, 2.7], "Si in a cycle": [0, 0, 0, 0.035, 0.54, 2.4, 5.5], "Mo from the precursor alone": [0, 0, 0, 0, -0.0081, -1.2, "etches all within reach"], "where_the_layer_swings_from_cycle_to_cycle_so_that_the_last_ones'_mean_is_given": "450 °C", "at_275_°C_where_the_cycles_give_no_growth": {"left_on_each_nm2": {"Si*": 16, "Cl*": 1.9}, "most_limiting_step": "MoCl* → Mo* + Cl*, in the dose and purge of MoCl5. Its barrier on the bare face is 1.10 eV. Made ten times faster both ways, it raises the growth a few cycles later from 0.077 to 0.6, the most of 20 tried that pile up no residue. Over the last 20 of 200 more cycles the mean growth is 0.6 with that haste, and 0.077 without. It makes a bare adatom, which real growth may not need."}}, "optB88-vdW": {"outcomes": {"50 to 75 °C": "no growth of Mo3Si", "100 to 200 °C": "no growth of Mo3Si; a dose converts or removes nearly all of the main solid within reach, so the amounts may depend on that assumed depth", "225 to 375 °C": "self-limited growth, off the film's composition; a dose converts or removes nearly all of the main solid within reach, so the amounts may depend on that assumed depth", "400 to 650 °C": "etching; a dose converts or removes nearly all of the main solid within reach, so the amounts may depend on that assumed depth"}, "°C": [100, 150, 200, 250, 300, 350, 400], "Mo in a cycle": [0.015, 0.0062, 0.045, 0.47, 1.9, 3.3, -6.1], "Si in a cycle": [0.031, 0.012, 0.09, 0.94, 3.8, 6.6, -2.0], "Mo from the precursor alone": [0, 0, 0, -0.055, -1.3, "etches all within reach", "etches all within reach"], "at_200_°C_where_the_cycles_give_no_growth": {"left_on_each_nm2": {"Si*": 12, "Cl*": 3.3}, "most_limiting_step": "MoCl* → Mo* + Cl*, in the dose and purge of MoCl5. Its barrier on the bare face is 0.98 eV. Made ten times faster both ways, it raises the growth a few cycles later from 0.045 to 0.37, the most of 20 tried that pile up no residue. Over the last 20 of 200 more cycles the mean growth is 0.37 with that haste, and 0.045 without. It makes a bare adatom, which real growth may not need."}}, "RPBE": {"outcomes": {"50 to 125 °C": "no growth of Mo3Si; a dose converts or removes nearly all of the main solid within reach, so the amounts may depend on that assumed depth", "150 to 650 °C": "etching; a dose converts or removes nearly all of the main solid within reach, so the amounts may depend on that assumed depth"}, "°C": [100, 150, 200, 250, 300, 350, 400], "Mo in a cycle": [0, -0.45, -1.7, -11, -11, -11, -11], "Si in a cycle": [-0.0053, -0.059, -0.56, -3.8, -3.8, -3.8, -3.8], "Mo from the precursor alone": [0, 0, "etches all within reach", "etches all within reach", "etches all within reach", "etches all within reach", "etches all within reach"], "still_changing_in_the_last_cycle": "100 °C", "where_the_layer_swings_from_cycle_to_cycle_so_that_the_last_ones'_mean_is_given": "125 to 150 °C", "at_125_°C_where_the_cycles_give_no_growth": {"left_on_each_nm2": {"Si*": 5.5, "Cl*": 0.47, "SiCl*": 0.29}}}, "rev-vdW-DF2, if every adsorbate crowds every other": {"50 to 200 °C": "no growth of Mo3Si, with solid MoCl2 favoured", "225 to 275 °C": "no growth of Mo3Si; a dose converts or removes nearly all of the main solid within reach, so the amounts may depend on that assumed depth", "300 to 350 °C": "self-limited growth, off the film's composition; a dose converts or removes nearly all of the main solid within reach, so the amounts may depend on that assumed depth", "375 to 650 °C": "etching; a dose converts or removes nearly all of the main solid within reach, so the amounts may depend on that assumed depth"}, "rev-vdW-DF2, if a metal atom can join or leave the film with one halogen, as at a kink": {"50 to 75 °C": "self-limited growth, off the film's composition; a dose converts or removes nearly all of the main solid within reach, so the amounts may depend on that assumed depth", "100 to 650 °C": "etching; a dose converts or removes nearly all of the main solid within reach, so the amounts may depend on that assumed depth"}}, "one_simulated_cycle": {"about": "Cycle 3 of rev-vdW-DF2's simulation at 300 °C, on each nm². Only the largest amounts are given.", "doses": [{"dose": "MoCl5", "gases_given_off_less_taken_up": {"MoCl5(g)": -110, "MoCl4(g)": 110, "SiCl4(g)": 16, "Cl2(g)": 12, "SiCl2(g)": 11}, "left_after_its_purge": {"Cl*": 5.0, "MoCl3*": 0.84, "MoCl2*": 0.14}, "change_in_solids": {"Mo(s)": 6.2, "MoSi2(s)": -5.0}}, {"dose": "SiH2Cl2", "gases_given_off_less_taken_up": {"SiH2Cl2(g)": -2500, "H2(g)": 2400, "SiCl2(g)": 2400, "HCl(g)": 26, "SiCl4(g)": 18, "SiHCl3(g)": 7.1, "SiH3Cl(g)": 0.016}, "left_after_its_purge": {"Si*": 16}, "change_in_solids": {"MoSi2(s)": 7.2, "Mo(s)": -6.2}}]}, "simulated_window_up_to_400_°C": {"rev-vdW-DF2": "none", "r²SCAN+rVV10": "none", "optB88-vdW": "none", "RPBE": "none", "agreement": "No functional has one.", "rev-vdW-DF2, if every adsorbate crowds every other": "none", "rev-vdW-DF2, if the steps whose tops weren't found have no barrier": "none", "rev-vdW-DF2, if a metal atom can join or leave the film with one halogen, as at a kink": "none", "self-limited growth, without the window's other conditions": {"rev-vdW-DF2": "225 to 375 °C", "r²SCAN+rVV10": "300 to 400 °C", "optB88-vdW": "225 to 375 °C", "RPBE": "none"}}}